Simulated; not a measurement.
{"formula": "Ce9Ni26P12", "space_group": "P-6m2", "property": "Bader charges", "method": {"name": "r²SCAN, with Bader's analysis of the density", "program": "our DFT code", "known_error": "In our tests on over 100 crystals, our DFT code's and VASP's mean charges of an element differed by 0.01 e in the median, and by about 0.3 e at most, in perchlorates, where our DFT code's match a calculation with all the electrons."}, "notes": ["Sites are numbered by element in the order of the structure's list, and are given only where an element's atoms differ by 0.05 e or more.", "A Bader charge is not an oxidation state: in a salt it's usually smaller, and in an alloy it also counts how the atoms share the space.", "Our own script averages the atoms' charges, and gives any maximum of the density on a bond between two like atoms of a non-metal or metalloid to those atoms.", "Electrons between the atoms, as in an electride, count as an atom's unless the density has a maximum there.", "The remaining notes are on the crystal's structure and ground state.", "r²SCAN leaves the 4f electron of trivalent Ce at the Fermi level, which can make an insulator a metal. A partly filled 4f shell has several states in r²SCAN, and a calculation can end in one that is up to 0.1 eV per atom above the lowest.", "r²SCAN can give a metal moments that are too large, or that the real one lacks, and can choose the wrong order."], "caution": "The crystal's structure or ground state is in some doubt; see the notes after the results.", "structure": {"cell": {"a": 14.229, "c": 3.826}, "sites": [["Ce", "3j", 0.2415, 0.7585, 0], ["Ce", "3j", 0.5259, 0.4741, 0], ["Ce", "3k", 0.9092, 0.0908, 0.5], ["Ni", "1a", 0, 0, 0], ["Ni", "1d", "1/3", "2/3", 0.5], ["Ni", "3j", 0.7313, 0.2687, 0], ["Ni", "3k", 0.144, 0.856, 0.5], ["Ni", "3k", 0.432, 0.568, 0.5], ["Ni", "3k", 0.6107, 0.3893, 0.5], ["Ni", "6l", 0.0035, 0.285, 0], ["Ni", "6m", 0.4093, 0.121, 0.5], ["P", "3j", 0.0932, 0.9068, 0], ["P", "3j", 0.8186, 0.1814, 0], ["P", "6m", 0.0571, 0.3874, 0.5]], "relaxed_in": "r²SCAN", "starting_structure": "a measured one from the Crystallography Open Database"}, "values": {"mean_charges_e": {"Ce": 1.51, "Ni": -0.16, "P": -0.79}, "charges_of_unlike_sites_e": {"Ni1": -0.39, "Ni2": -0.81, "Ni3": -0.09, "Ni4": 0.0, "Ni5": -0.48, "Ni6": -0.3, "Ni7": 0.01, "Ni8": -0.05, "P1": -0.9, "P2": -0.63, "P3": -0.82}, "mean_basin_volumes_Å3": {"Ce": 18.3, "Ni": 12.3, "P": 15.6}}, "ground_state": {"method": "r²SCAN", "program": "our DFT code", "energy_above_hull_meV_per_atom": 40, "magnetic_order": "ferrimagnetic", "kind_of_order_is_decided_in_this_method": false}, "notes_on_the_results": {"notes": ["The remaining notes are on the crystal's structure and ground state.", "Its volume ends 6% smaller than in the measured structure from which it began, which is beyond the usual error.", "An atom of Ni has a shortest bond of 2.30 Å, against 2.43 in the starting structure. So it may have ended in a lower spin state than the real crystal's, and then the structure, moments and gap aren't the real one's.", "The magnetic order is undecided, since the lowest states are too close to rank with confidence."]}, "run_times": {"this_property": ["Our DFT code, r²SCAN single point with Bader charges, with its SCF unconverged (47 atoms, 208 k-points, spin-polarised): 73 min on 16 vCPUs (Intel Xeon).", "Our DFT code, r²SCAN single point with Bader charges (47 atoms, 208 k-points, spin-polarised): 67 min on 32 vCPUs (Intel Xeon).", "Together these used 55 vCPU-hours."]}}